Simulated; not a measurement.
{"material": "amorphous SiO₂/largely crystalline HfO₂ with an oxide layer of 50% Gd and 50% Y", "family": "dipole layers between amorphous silica and largely crystalline hafnia", "design": {"dopant": "Y", "codopant": "Gd", "share": 50}, "added_cations_1e14_per_cm2": {"Gd": 3.63, "Y": 3.63}, "method": "Learned potentials made this structure. NEP89 quenched the two films, and PET-MAD relaxed them, and then, with every mass set to 25 u, melted the middle of the stack at 5000 K, held it at 3200 K for 4.5 ps, cooled it to 1400 K in 9 ps and then to 100 K, and relaxed it. r²SCAN in VASP at 420 eV (PAW, Γ point, dipole correction) then relaxed it for up to 12 steps, towards 0.12 eV/Å. Atoms tagged 0 stayed where the potentials put them, and those tagged 2 moved as one body. A threshold shift is the vacuum step of a blank, which is the same stack with a layer of HfO₂, less this stack's. The learned potential is poor for open 4f shells, so it melted Y in place of Gd, and only the DFT relaxation tells the two apart. There Gd is trivalent, with its 4f electrons held in the core, so their levels are left out of the gap. Our DFT code has no PAW file of Eu, Gd or Yb with 4f in the core, so VASP calculated these cells. The undoped ones are our DFT code's.", "check_against_measurements": "This method missed its check: for six elements, differences between mean shifts were 0.32 V off, where 0.25 was allowed and predicting no change gives 0.44. That supports a large change's direction, and not its size. The other quantities are unchecked. Measured with Gd alone, in other stacks: about −0.35 V from a cap of unknown dose, though +0.11 V without the gate's silicon overlayer (Caraveo-Frescas et al., Applied Physics Letters, 2012). Measured with Y alone, in other stacks: −0.14 V for 0.1 nm of its oxide, and −0.22 V for 0.7 nm (Zheng et al., IEEE Transactions on Electron Devices, 2022).", "limits": "There is no silicon channel, gate metal or fixed charge, and the layer was put at the interface by hand. The potentials have no explicit long-range electrostatics. PET-MAD's energies favour large dipoles more than r²SCAN's do, so it probably exaggerates differences between layers. The slab's free faces can set its gap. The melt's height is fixed by an assumed volume for each oxide, which the added thickness mostly repeats.", "note": "This is one small glass. Its step scatters from glass to glass by 0.6 to 1.2 V, depending on the layer, so only the mean of many is a prediction. A state's shares are of its weight inside VASP's PAW spheres, and another division would give other shares.", "zero_of_the_shifts": "The blank only adds HfO₂ to HfO₂, which should shift nothing, yet its vacuum step lies 0.26 ± 0.05 V from that of the stack with no layer, for an unknown cause. So the zero of these shifts is unsure by about that much, and those from the blank were mostly more negative than the measured ones.", "threshold_shift_of_all_cells_V": {"mean": -0.5, "standard_error": 0.072, "cells": 128, "mean_from_the_stack_with_no_layer": -0.236}, "r2SCAN": {"vacuum_step_hafnia_less_silica_eV": -1.373, "slab_gap_eV": 3.946, "highest_filled_state_shares": {"O": 0.87, "Si": 0.0, "Hf": 0.0, "Y": 0.12, "Gd": 0.0}, "lowest_empty_state_shares": {"O": 0.15, "Si": 0.0, "Hf": 0.83, "Y": 0.0, "Gd": 0.02}, "threshold_shift_V": -0.267, "largest_force_left_eV_per_angstrom": 0.124, "dopants": {"Gd": {"effective_coordination_number": 5.01, "oxygen_bond_angstrom": 2.293, "share_of_its_oxygens_on_Si": 0.45, "share_of_its_oxygens_on_Hf": 0.68}, "Y": {"effective_coordination_number": 4.5, "oxygen_bond_angstrom": 2.209, "share_of_its_oxygens_on_Si": 0.35, "share_of_its_oxygens_on_Hf": 0.6}}, "Si_O_Si_bridges": 41, "oxygens_on_one_Si": 14, "O_O_bonds": 0}, "HSE06_on_that_structure": {"slab_gap_eV": 5.019}, "structure_from_the_learned_potentials": {"cell_angstrom": [10.5, 10.5, 29.0], "elements": "O O Si O Si O Si O O O O Si O Si O O Si O O O O O O Si O O O O Si O O O Si Si Si O O Si O O Si O Si O O Si Si O O Si O Si Si O Si Si O O O O O O O O O O O Si O O Si Si O O Hf Hf O O O Hf Hf O O O O Hf Hf O Hf O Hf Hf O O O O O O O Hf Hf O O O O O O O O O Hf Hf O O O Hf Hf O O Hf O Hf O O O O Hf O Hf Hf O Hf Hf O O O O O Hf O Hf O O O O O Y O O Gd Y O Gd O O O Y Gd O O O Gd O Y", "tags": "00001100111011010101000000110000100001011011001110101111010001100100101011122122111212212221211121221111211112211212122221222111222112221212122111111111111111111111", "positions_angstrom": [[2.664, 7.051, 7.389], [5.564, 3.476, 7.861], [6.219, 0.589, 6.891], [2.446, 10.055, 8.801], [4.403, 8.185, 17.044], [9.44, 8.68, 11.87], [6.163, 3.412, 6.36], [1.375, 8.033, 5.356], [5.757, 0.256, 12.895], [6.46, 6.711, 9.843], [7.825, 6.633, 12.484], [8.824, 4.387, 7.178], [4.747, 5.904, 11.725], [5.072, 4.264, 11.678], [7.292, 1.156, 8.003], [10.397, 6.315, 12.124], [5.41, 6.345, 5.867], [3.913, 7.129, 9.755], [6.736, 7.254, 5.557], [0.248, 10.206, 10.038], [0.376, 8.959, 7.608], [8.032, 5.595, 7.858], [9.531, 3.603, 8.418], [0.558, 3.048, 8.44], [3.46, 4.846, 8.439], [6.916, 9.828, 6.156], [3.975, 9.188, 15.912], [4.476, 3.541, 10.325], [0.179, 8.973, 6.009], [4.008, 6.889, 5.172], [3.392, 2.081, 8.461], [5.607, 4.732, 5.543], [10.481, 4.74, 12.644], [7.649, 8.38, 6.348], [3.836, 6.4, 8.316], [9.908, 4.815, 6.038], [5.872, 1.86, 5.894], [9.582, 10.104, 11.131], [5.21, 6.528, 7.465], [1.295, 7.843, 9.879], [7.917, 3.124, 11.744], [7.77, 8.082, 7.958], [5.234, 7.193, 10.755], [8.971, 6.866, 10.017], [9.162, 8.438, 5.71], [3.307, 0.58, 7.838], [7.805, 6.795, 8.921], [7.744, 2.32, 10.374], [9.892, 0.63, 12.364], [0.934, 4.253, 5.932], [9.944, 4.677, 14.198], [4.21, 3.451, 8.724], [7.251, 0.952, 9.651], [5.748, 0.59, 10.185], [1.09, 9.187, 9.067], [5.057, 10.364, 11.486], [0.987, 2.714, 5.31], [1.523, 4.474, 12.285], [1.383, 4.032, 7.461], [1.86, 5.415, 5.299], [4.829, 0.07, 7.586], [1.197, 2.924, 9.91], [8.211, 10.324, 10.276], [2.594, 0.757, 6.383], [7.766, 3.491, 6.379], [9.33, 3.92, 11.802], [0.278, 0.039, 5.503], [2.464, 6.873, 5.769], [3.512, 0.341, 11.699], [0.528, 1.597, 7.692], [9.048, 7.141, 11.625], [1.073, 1.298, 6.162], [8.9, 8.524, 17.416], [9.377, 0.004, 15.684], [0.723, 2.24, 18.497], [2.435, 8.668, 23.407], [0.965, 8.67, 22.013], [10.335, 6.903, 20.104], [8.936, 8.679, 21.806], [2.437, 1.666, 23.406], [5.858, 8.71, 19.58], [3.999, 2.98, 17.168], [9.342, 1.452, 18.293], [1.289, 10.419, 23.827], [6.074, 8.404, 17.493], [2.436, 5.164, 23.404], [10.353, 3.417, 22.291], [10.212, 3.187, 20.147], [7.69, 5.169, 23.391], [3.734, 6.916, 23.776], [5.099, 6.918, 22.301], [10.464, 0.886, 14.237], [3.733, 10.417, 23.782], [0.835, 8.974, 18.25], [6.699, 4.262, 11.73], [2.328, 1.19, 19.067], [8.936, 1.668, 21.809], [0.776, 4.26, 18.18], [0.968, 5.166, 22.008], [5.097, 10.418, 22.303], [9.719, 5.103, 19.357], [6.673, 1.561, 18.698], [0.977, 1.966, 16.496], [7.655, 9.697, 19.464], [3.682, 8.672, 21.821], [5.802, 3.992, 14.938], [5.214, 6.901, 20.217], [7.716, 6.855, 19.389], [1.447, 2.163, 13.787], [6.211, 8.669, 22.007], [5.1, 3.417, 22.3], [8.22, 2.038, 19.809], [5.194, 3.609, 20.163], [6.214, 1.666, 22.014], [4.107, 6.65, 16.664], [10.355, 6.918, 22.289], [9.434, 8.687, 19.514], [8.986, 6.921, 23.759], [6.543, 10.416, 23.825], [7.688, 8.669, 23.392], [8.939, 5.17, 21.806], [7.645, 6.838, 17.228], [1.289, 3.418, 23.827], [8.985, 10.421, 23.769], [3.685, 1.665, 21.82], [10.464, 10.25, 20.238], [5.824, 1.89, 14.162], [2.68, 4.483, 15.511], [7.691, 1.667, 23.397], [10.351, 10.421, 22.294], [3.734, 3.413, 23.776], [4.657, 4.741, 16.369], [2.623, 2.502, 15.519], [6.214, 5.169, 22.006], [6.544, 3.421, 23.822], [1.292, 6.915, 23.822], [9.226, 5.588, 17.451], [8.984, 3.42, 23.762], [6.289, 5.241, 19.722], [3.685, 5.164, 21.82], [0.216, 9.015, 16.371], [0.967, 1.669, 22.012], [6.545, 6.92, 23.82], [0.515, 7.271, 15.718], [4.365, 3.309, 12.745], [3.87, 8.626, 18.544], [2.104, 6.709, 11.464], [7.214, 6.53, 15.404], [3.932, 1.334, 14.685], [7.591, 5.109, 13.962], [3.316, 9.652, 13.928], [1.229, 9.992, 14.753], [4.528, 1.876, 19.109], [6.625, 1.128, 15.686], [4.892, 10.353, 20.177], [5.284, 8.696, 11.319], [7.686, 0.153, 17.173], [2.396, 2.426, 11.659], [2.8, 7.948, 12.876], [7.936, 4.015, 19.574], [6.133, 5.291, 17.743], [2.293, 9.594, 19.794], [7.66, 2.518, 13.221], [0.588, 5.245, 16.083]]}, "structure_after_r2SCAN": {"cell_angstrom": [10.5, 10.5, 29.0], "elements": "O O Si O Si O Si O O O O Si O Si O O Si O O O O O O Si O O O O Si O O O Si Si Si O O Si O O Si O Si O O Si Si O O Si O Si Si O Si Si O O O O O O O O O O O Si O O Si Si O O Hf Hf O O O Hf Hf O O O O Hf Hf O Hf O Hf Hf O O O O O O O Hf Hf O O O O O O O O O Hf Hf O O O Hf Hf O O Hf O Hf O O O O Hf O Hf Hf O Hf Hf O O O O O Hf O Hf O O O O O Y O O Gd Y O Gd O O O Y Gd O O O Gd O Y", "tags": "00001100111011010101000000110000100001011011001110101111010001100100101011122122111212212221211121221111211112211212122221222111222112221212122111111111111111111111", "positions_angstrom": [[2.664, 7.051, 7.389], [5.564, 3.476, 7.861], [6.219, 0.589, 6.891], [2.446, 10.055, 8.801], [4.366, 8.158, 16.851], [9.505, 8.671, 11.888], [6.163, 3.412, 6.36], [1.375, 8.033, 5.356], [5.872, 0.289, 12.81], [6.489, 6.66, 9.834], [7.862, 6.638, 12.432], [8.824, 4.387, 7.178], [4.79, 5.867, 11.727], [5.122, 4.24, 11.658], [7.292, 1.156, 8.003], [10.439, 6.275, 12.071], [5.41, 6.345, 5.867], [3.958, 7.115, 9.76], [6.736, 7.254, 5.557], [0.289, 10.187, 10.066], [0.376, 8.959, 7.608], [8.032, 5.595, 7.858], [9.531, 3.603, 8.418], [0.558, 3.048, 8.44], [3.46, 4.846, 8.439], [6.916, 9.828, 6.156], [4.052, 9.175, 15.695], [4.492, 3.531, 10.315], [0.179, 8.973, 6.009], [4.008, 6.889, 5.172], [3.392, 2.081, 8.461], [5.607, 4.732, 5.543], [10.544, 4.687, 12.532], [7.649, 8.38, 6.348], [3.836, 6.4, 8.316], [9.908, 4.815, 6.038], [5.872, 1.86, 5.894], [9.608, 10.1, 11.146], [5.21, 6.528, 7.465], [1.328, 7.816, 9.845], [7.965, 3.102, 11.692], [7.77, 8.082, 7.958], [5.284, 7.152, 10.761], [9.01, 6.898, 9.99], [9.162, 8.438, 5.71], [3.307, 0.58, 7.838], [7.826, 6.795, 8.915], [7.757, 2.278, 10.351], [9.876, 0.652, 12.363], [0.934, 4.253, 5.932], [10.023, 4.571, 14.087], [4.21, 3.451, 8.724], [7.28, 0.909, 9.632], [5.778, 0.52, 10.13], [1.1, 9.174, 9.063], [5.139, 10.306, 11.456], [0.987, 2.714, 5.31], [1.585, 4.434, 12.176], [1.383, 4.032, 7.461], [1.86, 5.415, 5.299], [4.829, 0.07, 7.586], [1.193, 2.913, 9.893], [8.25, 10.288, 10.262], [2.594, 0.757, 6.383], [7.766, 3.491, 6.379], [9.371, 3.907, 11.689], [0.278, 0.039, 5.503], [2.464, 6.873, 5.769], [3.583, 0.245, 11.662], [0.528, 1.597, 7.692], [9.109, 7.14, 11.599], [1.073, 1.298, 6.162], [8.832, 8.463, 17.223], [9.334, -0.007, 15.544], [0.633, 2.338, 18.22], [2.366, 8.677, 23.165], [0.895, 8.68, 21.772], [10.306, 6.908, 19.887], [8.866, 8.688, 21.564], [2.368, 1.675, 23.165], [5.716, 8.764, 19.377], [3.952, 3.066, 16.95], [9.299, 1.48, 18.047], [1.22, 10.428, 23.586], [6.015, 8.317, 17.343], [2.367, 5.173, 23.163], [10.284, 3.426, 22.05], [10.143, 3.208, 19.903], [7.62, 5.179, 23.149], [3.665, 6.926, 23.535], [5.03, 6.928, 22.059], [10.463, 0.988, 14.225], [3.664, 10.426, 23.54], [0.751, 8.943, 18.04], [6.744, 4.24, 11.665], [2.211, 1.259, 18.748], [8.867, 1.678, 21.567], [0.738, 4.336, 17.986], [0.898, 5.176, 21.766], [5.028, 10.427, 22.062], [9.588, 5.148, 19.112], [6.644, 1.47, 18.568], [0.846, 2.16, 16.171], [7.563, 9.545, 19.242], [3.612, 8.681, 21.579], [5.839, 3.966, 14.796], [5.263, 6.921, 19.987], [7.844, 6.596, 19.155], [1.544, 2.074, 13.594], [6.142, 8.679, 21.766], [5.031, 3.427, 22.059], [8.207, 2.031, 19.586], [5.136, 3.618, 19.957], [6.144, 1.676, 21.773], [3.97, 6.637, 16.525], [10.285, 6.928, 22.048], [9.393, 8.652, 19.298], [8.917, 6.931, 23.517], [6.474, 10.426, 23.584], [7.619, 8.679, 23.151], [8.87, 5.18, 21.564], [7.581, 6.788, 17.036], [1.22, 3.428, 23.586], [8.915, 10.43, 23.528], [3.616, 1.674, 21.579], [10.345, 10.267, 20.003], [5.839, 1.903, 14.06], [2.724, 4.507, 15.209], [7.622, 1.676, 23.155], [10.282, 10.43, 22.052], [3.664, 3.423, 23.535], [4.641, 4.789, 16.13], [2.634, 2.549, 15.304], [6.144, 5.179, 21.765], [6.475, 3.431, 23.58], [1.222, 6.925, 23.58], [9.151, 5.515, 17.14], [8.915, 3.429, 23.52], [6.259, 5.209, 19.514], [3.616, 5.174, 21.579], [0.12, 8.97, 16.169], [0.898, 1.679, 21.77], [6.476, 6.93, 23.579], [0.384, 7.252, 15.457], [4.441, 3.24, 12.703], [3.796, 8.664, 18.318], [2.142, 6.669, 11.423], [6.988, 6.534, 15.256], [3.964, 1.333, 14.596], [7.667, 5.082, 13.905], [3.235, 9.688, 13.803], [1.198, 10.047, 14.718], [4.469, 1.913, 18.859], [6.593, 1.186, 15.624], [4.76, 10.388, 19.963], [5.364, 8.646, 11.338], [7.65, 0.109, 17.001], [2.481, 2.342, 11.542], [2.794, 7.924, 12.832], [7.86, 3.959, 19.331], [6.056, 5.297, 17.559], [2.21, 9.66, 19.568], [7.724, 2.536, 13.188], [0.645, 5.252, 15.913]]}, "run_times": ["melt and quench of 2 cells with the learned potential PET-MAD, 64 runs (164 atoms): 1,919 to 4,267 s each on 4 vCPUs (AMD EPYC, Intel Xeon).", "r²SCAN relaxation in VASP, 128 runs (164 atoms): 941 to 3,904 s each on 16 vCPUs (AMD EPYC, Intel Xeon).", "HSE06 single point in VASP, 4 runs (164 atoms): 1,253 to 2,311 s each on 16 vCPUs (AMD EPYC, Intel Xeon)."]}